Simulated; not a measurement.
{"formula": "ThO2", "space_group": "Fm-3m", "property": "the gap in a hybrid whose exact exchange follows the crystal's screening at every distance", "method": {"name": "a range-separated dielectric-dependent hybrid, starting from the crystal as relaxed in r²SCAN", "program": "dft", "run_in": "DD-RSH-CAM with spin–orbit coupling", "in_general": "DD-RSH-CAM (Chen et al., 2018, Phys. Rev. Materials 2, 073803) has full exact exchange at short range, and at long range a share 1/ε∞, by r²SCAN. Elements beyond Ni bring spin–orbit coupling, except beside some lanthanides. Zero-point motion is omitted. On 37 semiconductors without O or Cu, at measured cells, its mean error was 0.16 eV, and plain HSE06's 0.22. Many oxides' gaps are 0.5 to 1 eV too wide. The DFT code gives the permittivity, the screening and the levels. Our own scripts fit the range, and find the band edges, taking levels between the k-mesh's points from a like hybrid of shorter range.", "caveats": ["Where a band edge is made of f levels, DD-RSH-CAM's gap can be far too wide. In our tests of CeO₂ and ThO₂, whose f shells are empty, it is 5.0 and 7.3 eV, where HSE06 gives 3.6 and 6.1."]}, "notes": ["The DFT code calculated the crystal as relaxed in r²SCAN, with no atom moved, and made its orbitals self-consistent in the dielectric-dependent hybrid DD-RSH-CAM. Here its share of exact exchange falls from 100% at short range to 22.2% at long range, and the rest is PBE's. The share is half way down when two electrons are 0.33 Å apart.", "The share at long range is the inverse of the electronic permittivity, which by perturbation theory in r²SCAN is 4.51.", "Where a band edge is made of f levels, DD-RSH-CAM's gap can be far too wide. In our tests of CeO₂ and ThO₂, whose f shells are empty, it is 5.0 and 7.3 eV, where HSE06 gives 3.6 and 6.1."], "values": {"band_gap_by_DD-RSH-CAM_in_eV": 7.26, "excess_of_the_least_direct_gap_over_the_band_gap_by_DD-RSH-CAM_in_eV": 0.1, "electronic_permittivity_by_r²SCAN": 4.51, "inverse_range_of_the_screening_in_Å⁻¹": 1.45}, "structure": {"cell": {"a": 5.602}, "sites": [["Th", "4a", 0, 0, 0], ["O", "8c", 0.25, 0.25, 0.25]], "relaxed_in": "r²SCAN", "starting_structure": "a measured one from the Crystallography Open Database"}, "notes_on_the_results": {"notes": ["The inverse range, μ = 1.45 Å⁻¹, is fitted to the screening, as calculated at 168 wavevectors in the random-phase approximation on r²SCAN's bands.", "Band gap in DD-RSH-CAM, with spin–orbit coupling: 7.26 eV, indirect, from a point near k = (0.52, 0.52, 0) to a point near k = (0.65, 0.65, 0.01). At their nearest, the two edges' k-points lie 0.21 Å⁻¹ apart. The least direct gap is 7.36 eV, at a point near k = (0.6, 0.6, 0). Without the coupling the band gap is 7.29 eV. Here k is in the reciprocal axes of the conventional cell."]}, "run_times": {"this_calculation": ["r²SCAN DFPT permittivity and Born charges with their ground state (3 atoms, 6×6×6 k-mesh, further k-points of its own for the field's response): 8 s on 4 vCPUs (Intel Xeon).", "RPA@r²SCAN dielectric matrix at one q-point with its ground state (3 atoms, 2×2×2 k-mesh, 394 empty bands, 150 eV screening cutoff): 2 s on 4 vCPUs (AMD EPYC).", "DD-RSH-CAM single point (3 atoms, 5×5×5 k-mesh): 6 s on 16 vCPUs (Intel Xeon).", "DD-RSH-CAM's screened stand-in single point with band energies (3 atoms, 5×5×5 k-mesh, bands at 5 k-points): 29 s on 16 vCPUs (AMD EPYC).", "r²SCAN+SOC single point with band energies (3 atoms, 5×5×5 k-mesh, with a search for the band edges over many further k-points): 8 s on 4 vCPUs (Intel Xeon).", "DD-RSH-CAM+SOC single point (3 atoms, 5×5×5 k-mesh): 15 s on 16 vCPUs (AMD EPYC).", "DD-RSH-CAM's screened stand-in+SOC single point with band energies (3 atoms, 5×5×5 k-mesh, bands at 4 k-points): 43 s on 16 vCPUs (Intel Xeon).", "Together these used 26 vCPU-minutes."]}}